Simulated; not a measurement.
{"formula": "AgTi4S8", "space_group": "F-43m", "property": "optical response and colour of a metal", "method": {"name": "r²SCAN", "program": "dft", "known_error": "In our tests on 21 metals, its reflectance near 633 nm missed the measured one by 4 percentage points in the median, but by 19 to 28 in copper, TiN and AuAl₂, and in an earlier test by 38 in VN."}, "notes": ["The spectrum is that of independent particles, without local fields or spin–orbit coupling. The free electrons' damping isn't calculated, but taken as 0.1 eV. The transitions between bands are smeared by 0.1 eV, and their lifetimes, which would smooth peaks and dips, are left out.", "A reflectance is a flat surface's at normal incidence, and the colour is that of its mirror reflection in daylight. They and ε are means over polarisations. The film is free-standing and has that mean ε, and the sunlight is AM1.5G. The sphere is far smaller than the wavelength, and a value for a range is a mean over photon energy. The dip is the lowest clear local minimum from 390 to 750 nm, and its place is only rough.", "The lowest plasmon is taken as the first energy at which ε₁ rises through zero with an ε₂ under 2, or under 5 if that zero is sharp. The strongest peak of energy loss can lie far higher. Over 8 eV ε₁ often grazes zero, so the plasmon can be many eV wide, and another zero could have counted. Its energy hasn't been tested against measurement."], "values": {"unscreened_plasma_energy_of_free_electrons_eV": 1.74, "lowest_plasmon_eV": 19.7, "interband_onset_eV": null, "reflectance_percent": {"450 nm": 30, "550 nm": 32, "633 nm": 37, "650 nm": 37}, "permittivity_at_633_nm": {"ε1": 6.0, "ε2": 11}, "dip_in_reflectance": {"wavelength_nm": 420, "reflectance_percent": 26}, "interband_ε2": {"0.5 eV": 7.0, "0.75 eV": 4.8, "1 eV": 5.0, "1.25 eV": 10, "1.5 eV": 9.8, "2 eV": 10, "3 eV": 5.8, "5 eV": 9.1}, "colour_CIELAB": {"L*": 64, "a*": 0, "b*": 4, "C*": 4}, "sunlight_absorbed_by_an_opaque_piece_percent": 66, "daylight_through_a_10_nm_film_percent": 45, "absorption_of_a_small_sphere_in_water_um2_per_um3": {"400 to 700 nm": 15, "700 to 1350 nm": 4.7}, "mean_interband_ε2_from_800_to_2500_nm": 7.2}, "structure": {"cell": {"a": 10.13}, "sites": [["Ag", "4a", 0, 0, 0], ["Ti", "16e", 0.3793, 0.3793, 0.3793], ["S", "16e", 0.137, 0.137, 0.137], ["S", "16e", 0.6189, 0.6189, 0.6189]], "relaxed_in": "r²SCAN", "starting_structure": "a calculated one from the Alexandria database"}, "ground_state": {"method": "r²SCAN", "program": "dft", "energy_above_hull_meV_per_atom": 22, "magnetic_order": "none"}, "notes_on_the_results": {"notes": ["The mean ε₁ first rises through zero at 0.41 eV, but with an ε₂ of 12 that is too damped to count as a plasmon. The lowest zero that is sharp, or has little loss, is the plasmon at 19.70 eV.", "Up to 8 eV, the mean ε₂ of the transitions between bands has local peaks of 10 at 1.8 eV, 11 at 4.2 eV and 9.4 at 4.9 eV. It is already over 1 at 0.3 eV, the lowest energy that is looked at, so no onset is given. A clear window, in which it stays under 1 just above the plasmon, is looked for only where the plasmon lies under 5 eV.", "Between 0.5 and 5 eV, a small sphere of it in water absorbs with its most prominent peak at 4.48 eV, where its cross-section for each volume is 44 μm² per μm³ and ε is 1.6 + 7.6i. The sphere's plasmon needs ε₁ near −3.5 and a small ε₂.", "The remaining notes are on the crystal's structure and ground state.", "The crystal lies 22 meV per atom above another structure of this formula, one built by analogy with a form of LiTi₄S₈, in space group C2/m."]}, "run_times": {"this_property": ["r²SCAN single point with independent-particle optics (13 atoms, 6×6×6 k-mesh, 155 bands, k·p interpolation between the k-points): 88 s on 4 vCPUs (Intel Xeon)."]}}